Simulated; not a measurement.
{"formula": "YH2", "space_group": "Fm-3m", "property": "a structure, formation energy and energy above competing phases from up to four learned potentials", "method": {"name": "a look by learned potentials, starting from the crystal as relaxed in r²SCAN", "program": "UPET 0.3.1; MACE 0.3.16; ASE 3.30", "run_in": "the learned potential PET-MAD", "as_run": ["Learned potentials relaxed the crystal again, with its symmetry kept, so the structure and all values here come from their relaxations and not from DFT's. They give no moments and no gap. This is PET-MAD's structure."], "in_general": "Up to four learned potentials, and not DFT, relax the crystal, its elements and its likeliest competing phases: PET-MAD 1.6 and PET-OMATPES, which learned r²SCAN, and PET-OMat and MACE-MPA-0, which learned PBE. The first that suits it gives the values. None has dispersion or tells magnetic orders apart. For nine in ten dense, nonmagnetic crystals, volume was within 1% of r²SCAN's, and energy above competing phases within 25 meV per atom. ASE relaxes each structure, and our own scripts compare their energies. A gas is taken as a solid, with a fixed correction to r²SCAN's gas in the potentials that learned that functional."}, "notes": ["potential | learned from | space group | volume (Å³ per atom) | formation energy (eV per atom) | height above the lowest mixture (meV per atom)", "Fixed settings of the potentials' relaxations of a crystal and its competing phases, unless a run says otherwise: BFGS moves the atoms and the cell together, in steps of up to 0.15 Å, until the forces are under 0.003 eV/Å or ten energies in a row lie within 0.04 meV per atom. It stops after 300 steps, or fewer in a cell of over 20 atoms, and has then settled only if its energy moved by under 2 meV per atom in the last fifth of those steps."], "structure": {"cell": {"a": 5.201}, "sites": [["Y", "4a", 0, 0, 0], ["H", "8c", 0.25, 0.25, 0.25]], "relaxed_in": "r²SCAN", "starting_structure": "a measured one from the Crystallography Open Database"}, "values": {"volume_in_a_learned_potential_at_its_own_relaxed_structure_in_Å³_per_atom": 11.81, "formation_energy_in_a_learned_potential_at_its_own_relaxed_structures_in_eV_per_atom": -0.825, "energy_above_competing_phases_in_a_learned_potential_at_its_own_relaxed_structures_in_meV_per_atom": -28}, "notes_on_the_results": {"notes": ["Learned potentials relaxed the crystal again, with its symmetry kept, so the structure and all values here come from their relaxations and not from DFT's. They give no moments and no gap. This is PET-MAD's structure.", "Relaxed YH₂: space group Fm-3m, 3 atoms in the primitive cell, 11.81 Å³ per atom, 4.26 g/cm³", "{\"group\": \"Fm-3m\", \"cell\": {\"a\": 5.214}, \"sites\": [[\"Y\", \"4a\", 0, 0, 0], [\"H\", \"8c\", 0.25, 0.25, 0.25]]}", "Neighbours: Y has 8 H at 2.26 Å and 12 Y at 3.69 Å [YH₈ cube]. H has 4 Y at 2.26 Å.", "PET-MAD | r²SCAN | Fm-3m | 11.81 | −0.825 | −28", "PET-OMATPES | r²SCAN | Fm-3m | 11.74 | −0.814 | −30", "PET-OMat | PBE | Fm-3m | 11.76 | −0.709 | −28", "MACE-MPA-0 | PBE | Fm-3m | 11.86 | −0.694 | −26", "Each potential's energies are on its own scale. It relaxed the elements too, and the listed phases that were likeliest to compete: 6 compounds of other formulas. In PET-MAD the energy above these competing phases is −28 meV per atom, which is the height above the mixture.", "In PET-MAD, PET-OMATPES and MACE-MPA-0, the lowest mixture is 94% Y₁₀H₂₁ (from the Materials Project, space group P-1) and 6% YH (from Alexandria, space group P4_2/mmc), by atoms. In PET-OMat, it is 98.4% Y₁₀H₂₁ (from the Materials Project, space group P-1) and 1.6% elemental Y (space group P6_3/mmc), by atoms.", "Relaxing the crystal took 2 steps in PET-MAD, 2 steps in PET-OMATPES (from PET-MAD's result), 2 steps in PET-OMat and 2 steps in MACE-MPA-0."]}, "run_times": {"this_calculation": ["The learned potentials MACE-MPA-0, PET-MAD, PET-OMat and PET-OMATPES, relaxation in each, 11 runs: from 14 s (3 atoms) to 44 s (31 atoms) on 4 vCPUs, summing to 5.5 min."]}}